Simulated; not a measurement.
{"formula": "PdSnGe", "space_group": "F-43m", "property": "optical response and colour of a metal", "method": {"name": "r²SCAN", "program": "dft", "known_error": "In our tests on 21 metals, its reflectance near 633 nm missed the measured one by 4 percentage points in the median, but by 19 to 28 in copper, TiN and AuAl₂, and in an earlier test by 38 in VN."}, "notes": ["The spectrum is that of independent particles, without local fields or spin–orbit coupling. The free electrons' damping isn't calculated, but taken as 0.1 eV. The transitions between bands are smeared by 0.1 eV, and their lifetimes, which would smooth peaks and dips, are left out.", "A reflectance is a flat surface's at normal incidence, and the colour is that of its mirror reflection in daylight. They and ε are means over polarisations. The film is free-standing and has that mean ε, and the sunlight is AM1.5G. The sphere is far smaller than the wavelength, and a value for a range is a mean over photon energy. The dip is the lowest clear local minimum from 390 to 750 nm, and its place is only rough.", "The lowest plasmon is taken as the first energy at which ε₁ rises through zero with an ε₂ under 2, or under 5 if that zero is sharp. The strongest peak of energy loss can lie far higher. Over 8 eV ε₁ often grazes zero, so the plasmon can be many eV wide, and another zero could have counted. Its energy hasn't been tested against measurement."], "values": {"unscreened_plasma_energy_of_free_electrons_eV": 6.55, "lowest_plasmon_eV": 13.93, "interband_onset_eV": null, "reflectance_percent": {"450 nm": 60, "550 nm": 63, "633 nm": 61, "650 nm": 61}, "permittivity_at_633_nm": {"ε1": -5.6, "ε2": 23}, "dip_in_reflectance": {"wavelength_nm": 610, "reflectance_percent": 61}, "interband_ε2": {"0.5 eV": 46, "0.75 eV": 41, "1 eV": 26, "1.25 eV": 23, "1.5 eV": 25, "2 eV": 22, "3 eV": 13, "5 eV": 7.0}, "plasmonic_quality_−ε1/ε2_at_633_nm": 0.24, "colour_CIELAB": {"L*": 83, "a*": -4, "b*": 2, "C*": 4}, "sunlight_absorbed_by_an_opaque_piece_percent": 33, "daylight_through_a_10_nm_film_percent": 18, "absorption_of_a_small_sphere_in_water_um2_per_um3": {"400 to 700 nm": 15, "700 to 1350 nm": 4.8}, "mean_interband_ε2_from_800_to_2500_nm": 32}, "structure": {"cell": {"a": 6.26}, "sites": [["Pd", "4a", 0, 0, 0], ["Sn", "4c", 0.25, 0.25, 0.25], ["Ge", "4d", 0.75, 0.75, 0.75]], "relaxed_in": "r²SCAN", "starting_structure": "a calculated one from the Alexandria database"}, "ground_state": {"method": "r²SCAN", "program": "dft", "energy_above_hull_meV_per_atom": 124, "magnetic_order": "none"}, "notes_on_the_results": {"notes": ["With the transitions between bands, the lowest plasmon lies at 13.93 eV, where the mean ε₁ rises through zero and ε₂, with the free electrons' part, is 0.81.", "Up to 8 eV, the mean ε₂ of the transitions between bands has local peaks of 47 at 0.6 eV, 11 at 4.1 eV and 9.0 at 5.5 eV. It is already over 1 at 0.3 eV, the lowest energy that is looked at, so no onset is given. A clear window, in which it stays under 1 just above the plasmon, is looked for only where the plasmon lies under 5 eV.", "Between 0.5 and 5 eV, a small sphere of it in water absorbs with its most prominent peak at 3.74 eV, where its cross-section for each volume is 52 μm² per μm³ and ε is −2.6 + 7.5i. By 5 eV that cross-section has risen further, to 70. The sphere's plasmon needs ε₁ near −3.5 and a small ε₂."]}, "run_times": {"this_property": ["r²SCAN single point with independent-particle optics (3 atoms, 1,024 k-points, 48 bands, k·p interpolation between the k-points): 20 s on 4 vCPUs (AMD EPYC)."]}}